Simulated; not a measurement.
{"formula": "La5Rh2Sn", "space_group": "I4/mcm", "property": "Bader charges", "method": {"name": "r²SCAN, with Bader's analysis of the density", "program": "our DFT code", "known_error": "In our tests on over 100 crystals, our DFT code's and VASP's mean charges of an element differed by 0.01 e in the median, and by about 0.3 e at most, in perchlorates, where our DFT code's match a calculation with all the electrons."}, "notes": ["A Bader charge is not an oxidation state: in a salt it's usually smaller, and in an alloy it also counts how the atoms share the space.", "Our own script averages the atoms' charges, and gives any maximum of the density on a bond between two like atoms of a non-metal or metalloid to those atoms.", "Electrons between the atoms, as in an electride, count as an atom's unless the density has a maximum there.", "The values leave out spin–orbit coupling."], "caution": "The crystal's structure or ground state is in some doubt; see the notes after the results.", "values": {"mean_charges_e": {"La": 1.11, "Rh": -1.81, "Sn": -1.94}, "mean_basin_volumes_Å3": {"La": 26.3, "Rh": 29.3, "Sn": 42.8}}, "structure": {"cell": {"a": 8.135, "c": 14.093}, "sites": [["La", "4c", 0, 0, 0], ["La", "16l", 0.1603, 0.6603, 0.1345], ["Rh", "8h", 0.3584, 0.8584, 0], ["Sn", "4a", 0, 0, 0.25]], "relaxed_in": "r²SCAN", "starting_structure": "a calculated one from the Alexandria database"}, "ground_state": {"method": "r²SCAN", "program": "our DFT code", "energy_above_hull_meV_per_atom": 22, "magnetic_order": "ferromagnetic"}, "notes_on_the_results": {"notes": ["The remaining notes are on the crystal's structure and ground state.", "DFT often gives a metal weak moments that the real one lacks, so this one's may not be real."]}, "run_times": {"this_property": ["Our DFT code, r²SCAN single point with Bader charges (16 atoms, 200 k-points, spin-polarised): 59 s on 16 vCPUs (AMD EPYC)."]}}